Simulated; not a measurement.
{"formula": "Zn4P6ON12", "space_group": "I-43m", "property": "point defect", "of": {"defect": "O vacancy"}, "method": {"name": "HSE06 supercell at one k-point, with the atoms held where r²SCAN left them after a search in PBEsol, and corrected for its size", "program": "VASP 6.6.1, with our DFT code for the band gap and the permittivities, and pydefect 0.10.1 for the correction", "known_error": "Seven anion vacancies' levels were 0.5 eV from measured ones on average."}, "notes": ["Charges from +2 to 0 were calculated, in a supercell of 92 atoms whose images lie 11.3 Å apart. There, at one mean-value k-point, away from Γ, VASP relaxed seven defect structures with PBEsol, and then, with r²SCAN, the best at each charge that the defect held. A relaxation stops, often at its first step in the second functional, once it is predicted to gain under 4 meV more in the first or 8 meV in the second, and that gain is counted. One that runs out of steps may have up to 50 meV left. The size correction (after Kumagai and Oba) uses a static permittivity of 8.6.", "The remaining notes are on the crystal's structure and ground state.", "The gap in r²SCAN is typically 20 to 30% too narrow, by our tests."], "caution": "Some of these results are doubtful; see the notes after them.", "structure": {"cell": {"a": 8.023}, "sites": [["Zn", "8c", 0.1483, 0.1483, 0.1483], ["P", "12d", 0.25, 0.5, 0], ["O", "2a", 0, 0, 0], ["N", "24g", 0.1374, 0.1374, 0.4015]], "relaxed_in": "r²SCAN", "starting_structure": "a calculated one from the Materials Project"}, "values": {"host_band_gap_eV": 4.64, "stable_charges": [2, 0], "further_charges_may_be_stable": true, "transition_levels": [{"charges": "+2/0", "above_valence_band_eV": 1.81, "below_conduction_band_eV": 2.83}]}, "ground_state": {"method": "r²SCAN", "program": "our DFT code", "energy_above_hull_meV_per_atom": 0, "magnetic_order": "none"}, "notes_on_the_results": {"notes": ["VASP then ran HSE06 on three of the defect's structures and on the perfect cell, with the atoms held. Those are the states that were stable in r²SCAN or might become so, and the hybrid hasn't tested any other charge. The valence-band top is the perfect cell's highest level, moved by r²SCAN's step from its k-point to the true top, and the gap of 4.6 eV is HSE06's by our DFT code.", "As the Fermi level rises through the gap, the defect's charge goes from +2 to 0. (+2/0) lies 1.81 eV above the valence-band top and 2.83 eV below the conduction-band bottom. It takes more than one electron at once (negative U), and there the charge +1 lies 0.26 eV higher. No negative state was found to be stable in the gap.", "Counting from the valence-band top, the study from r²SCAN's energies, in the same gap, has (+2/0) at 1.72 eV.", "At a charge of +2, its 4 nearest Zn (at first 2.06 Å away) move about 0.65 Å outwards. At a charge of 0, its 4 nearest Zn (at first 2.06 Å away) move by under 0.05 Å on average.", "No run was made at a negative charge, since the search stops where PBEsol shows no level of the defect's own for more electrons, so such a state isn't ruled out.", "The study in r²SCAN has these doubts, which the hybrid hasn't tested. With the Fermi level at the conduction-band bottom, N on O's site and a distant vacancy of N together cost 1.9 eV less, so there this vacancy may turn into such a pair.", "HSE06 often makes so wide a gap too narrow, by a few tenths of an eV or, in the widest, by over 2 eV, so levels may lie further from one edge or both than is given, and one just inside the true gap may be missed."]}, "run_times": {"this_property": ["Our DFT code, r²SCAN single point (23 atoms, 32 k-points): 6 s on 4 vCPUs (Intel Xeon 6975P-C).", "Our DFT code, HSE06 single point with band energies (23 atoms, 3×3×3 k-mesh, bands at 4 k-points): 37 s on 16 vCPUs (AMD EPYC).", "Our DFT code, r²SCAN single point with band energies (23 atoms, 5×5×5 k-mesh, bands at 4 k-points): 12 s on 4 vCPUs (Intel Xeon 6975P-C).", "Our DFT code, r²SCAN DFPT Γ-point phonons, permittivity and Born charges with their ground state (23 atoms, 32 k-points, further k-points of its own for the field's response): 49 s on 16 vCPUs (AMD EPYC).", "pydefect, finite-size charge corrections, 8 runs: 2 to 3 s each on 4 vCPUs, summing to 20 s.", "Its runs, timed or not, include those on the perfect crystal, and the semilocal search for the defect's structures."]}}